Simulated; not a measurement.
{"formula": "AgInS2", "space_group": "I-42d", "property": "the gap and the moments in a hybrid functional", "method": {"name": "a hybrid functional, starting from the crystal as relaxed in r²SCAN", "program": "dft", "settings": {"hybrid": "r2SCAN0"}, "run_in": "r²SCAN0", "as_run": ["The DFT code calculated the crystal as relaxed in r²SCAN, with no atom moved, in r²SCAN0, which has 25% exact exchange at every range, with the rest of exchange and correlation from r²SCAN."], "in_general": "Bands and any moments are made self-consistent in the hybrid from the ground state's magnetic order, with atoms held and without spin–orbit coupling. The less a crystal screens, the more exact exchange it needs. In our tests against 125 nonmagnetic solids' measured gaps, HSE06 was mostly nearer where PBE0 gave under 5 eV, which averaged 0.5 too wide. PBE0 was nearer above. Beyond 6.5 eV both fell short. The DFT code gives the levels and the moments, and our own scripts find the band edges among them."}, "notes": ["The DFT code calculated the crystal as relaxed in r²SCAN, with no atom moved, in r²SCAN0, which has 25% exact exchange at every range, with the rest of exchange and correlation from r²SCAN."], "structure": {"cell": {"a": 5.897, "c": 11.328}, "sites": [["Ag", "4a", 0, 0, 0], ["In", "4b", 0, 0, 0.5], ["S", "8d", 0.2618, 0.25, 0.125]], "relaxed_in": "r²SCAN", "starting_structure": "a measured one from the Crystallography Open Database"}, "values": {"band_gap_by_r²SCAN0_in_eV": 2.37}, "notes_on_the_results": {"notes": ["Band gap (r²SCAN0): 2.37 eV, direct, at Γ. r²SCAN's own gap is 0.82 eV, and direct."]}, "run_times": {"this_calculation": ["r²SCAN0 single point (8 atoms, 75 k-points): 19 s on 16 vCPUs (AMD EPYC).", "r²SCAN0 single point with band energies (8 atoms, 75 k-points, bands at 2 k-points): 77 s on 16 vCPUs (Intel Xeon).", "Together these used 26 vCPU-minutes."]}}